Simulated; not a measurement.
{"formula": "Ni21Sn2P6", "space_group": "Fm-3m", "property": "relaxed structure and formation energy", "method": {"name": "r²SCAN", "program": "dft", "known_error": "On compounds other than oxides and halides in our tests, it missed measured formation enthalpies by 0.06 eV per atom and volumes by 1.6% on average. Its competing phases and elements may have used any of our builds. Put on one zero, their energies agreed within 0.13 meV per atom in nine of ten, but about one magnetic run in fifty ended in another state."}, "notes": ["A learned potential took the relaxation's first steps, and DFT finished it. No distortion of lower symmetry was looked for, except any that an order of spins or orbitals brings, so the crystal may be unstable against one.", "The values with spin–orbit coupling rest on a further run, with no atom moved. All the others leave it out.", "The hull is built from a list of measured and predicted phases of these elements, in the same method. Most of those were relaxed by a learned potential and then loosely by DFT, which in a few left the potential's cell as it was.", "In our tests the cohesive energies of 22 transition metals missed by 0.4 eV per atom on average, and a compound carries its elements' errors in proportion.", "The states at the Fermi level are averaged over about 0.1 eV.", "A label such as Ni1 counts that element's sites, in the structure's order.", "Our list of phases has no other structure of this formula, so none was compared.", "r²SCAN puts grey tin, the reference for Sn, about 0.1 eV per atom too far below white tin, the metal (against the real difference in Mehl et al., arXiv:2010.07168). So a metal's formation energy can be about 0.1 eV too high for each Sn atom, as our fit to measured intermetallics also finds, with a wide scatter. That changes its energy above the hull only where elemental Sn is a competing phase."], "structure": {"cell": {"a": 11.005}, "sites": [["Ni", "4a", 0, 0, 0], ["Ni", "32f", 0.3839, 0.3839, 0.3839], ["Ni", "48h", 0, 0.1743, 0.1743], ["Sn", "8c", 0.25, 0.25, 0.25], ["P", "24e", 0.2615, 0, 0]], "relaxed_in": "r²SCAN", "before_relaxation": {"source": "a calculated one from the Materials Project", "space_group": "Fm-3m", "cell": {"a": 11.103}, "sites": [["Ni", "4a", 0, 0, 0], ["Ni", "32f", 0.3838, 0.3838, 0.3838], ["Ni", "48h", 0, 0.174, 0.174], ["Sn", "8c", 0.25, 0.25, 0.25], ["P", "24e", 0.2619, 0, 0]]}}, "values": {"formation_energy_eV_per_atom": -0.403, "energy_above_hull_meV_per_atom": 6, "cohesive_energy_eV_per_atom": 4.7, "band_gap_eV": 0.0, "states_at_fermi_level_per_eV_per_atom": 0.23, "unenhanced_sommerfeld_coefficient_mJ_per_K2_per_mol_of_atoms": 0.55, "density_g_per_cm3": 8.25, "volume_Å3_per_atom": 11.49, "magnetic_order": "none", "formation_energy_with_spin_orbit_eV_per_atom": -0.402, "band_gap_with_spin_orbit_eV": 0.0, "states_at_fermi_level_with_spin_orbit_per_eV_per_atom": 0.24, "dimensions_of_bonding": 3, "is_polar": false, "nearest_neighbours_Å": {"Ni–P": 2.14, "Ni–Ni": 2.36, "Ni–Sn": 2.55}, "neighbours": {"Ni1": "12 Ni at 2.71 Å and 6 P at 2.88 Å [NiP₆ octahedron]", "Ni2": "3 P at 2.25 Å, 1 Sn at 2.55 Å and 9 Ni (3 at 2.56 and 6 at 2.71 Å)", "Ni3": "2 P at 2.14 Å, 10 Ni (1 at 2.36 and 9 at 2.71 Å) and 2 Sn at 2.99 Å", "Sn": "16 Ni (4 at 2.55 and 12 at 2.99 Å)", "P": "9 Ni (4 at 2.14, 4 at 2.25 and 1 at 2.88 Å)"}, "lowest_mixture_of_other_formulas": [{"formula": "Ni10SnP3", "space_group": "P-3m1", "share_of_atoms": 0.966, "formation_energy_eV_per_atom": -0.424, "structure_is_from": "the Materials Project"}, {"formula": "Ni", "share_of_atoms": 0.035}], "energy_above_that_mixture_meV_per_atom": 6}, "measured": ["Measured: density 7.996 g/cm³ (C6Cr23 type, single crystal, X-ray density)."], "notes_on_the_results": {"notes": ["Through its 6 P, Ni1 shares edges with 12 Ni, and corners with 24 Ni (Ni–P–Ni 127°). Through its 3 P, Ni2 shares edges with 3 Ni, and corners with 18 Ni (Ni–P–Ni 76 to 141°). Through its 2 P, Ni3 shares an edge with 1 Ni, and corners with 14 Ni (Ni–P–Ni 76 to 141°). That count leaves out Sn.", "The formation energy is relative to ferromagnetic fcc Ni, grey Sn and black P (measured enthalpies usually start from red P or else from white P, which lies higher).", "The relaxed crystal is itself among the listed phases, one from the Materials Project, and the Materials Project or the COD lists a sample in its space group.", "No lower state came from starting with parallel spins."]}, "run_times": {"relaxation_and_ground_state": ["r²SCAN single point, 5 runs (29 atoms): from 11 s (5×5×5 k-mesh, light settings) to 41 s (5×5×5 k-mesh, spin-polarised, light settings) on 4 vCPUs, summing to 2.4 min.", "r²SCAN relaxation (29 atoms, 5×5×5 k-mesh, 6 steps): 43 s on 4 vCPUs (Intel Xeon Platinum 8375C).", "r²SCAN single point with band energies (29 atoms, 5×5×5 k-mesh, bands at 47 k-points): 51 s on 4 vCPUs (AMD EPYC 9R14).", "r²SCAN single point with band energies (29 atoms, 5×5×5 k-mesh, bands at 97 k-points): 22 s on 16 vCPUs (AMD EPYC).", "r²SCAN single point with band energies (29 atoms, 5×5×5 k-mesh, bands at 9 k-points): 3 s on one H100 GPU.", "r²SCAN single point with density of states (29 atoms, 4×4×4 k-mesh, 8×8×8 k-mesh for the density of states): 52 s on 4 vCPUs (Intel Xeon).", "r²SCAN+SOC single point with density of states (29 atoms, 4×4×4 k-mesh, 8×8×8 k-mesh for the density of states): 4 s on one H100 GPU.", "Together these used 25 vCPU-minutes and 7 s of an H100."]}}